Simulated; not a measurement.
{"formula": "Na2Zn3(SeO3)4", "space_group": "C2/c", "property": "relaxed structure and ground state", "method": {"name": "PBEsol", "program": "VASP 6.6.1", "in_general": "The crystal is relaxed with density functional theory in VASP, a plane-wave PAW code, using PBEsol, a GGA functional, with spin. DFT starts from a learned potential's guess (PET-MAD or PET-OMat) where that lies near the starting structure, and from the starting structure too where the guess goes far. A few collinear magnetic orders are tried wherever a moment survives, and the relaxation keeps the starting symmetry unless such an order lowers it. All this is at 0 K, for perfectly ordered crystals, without zero-point energy, spin–orbit coupling, a Hubbard U or long-range dispersion forces. VASP gives the energies, forces and stresses, and our own optimiser moves the atoms and the cell, with the stress corrected for the finite cutoff."}, "values": {"volume_Å3_per_atom": 14.28, "density_g_per_cm3": 4.15, "formation_energy_eV_per_atom": -1.241, "band_gap_eV": 3.61, "least_direct_gap_eV": 3.67, "magnetic_order": "none"}, "structure": {"cell": {"a": 12.265, "b": 6.651, "c": 14.702, "beta": 90.15}, "sites": [["Na", "8f", 0.1265, 0.1377, 0.4637], ["Zn", "4e", 0, 0.233, 0.25], ["Zn", "8f", 0.0099, 0.3098, 0.8685], ["Se", "8f", 0.1398, 0.3264, 0.0689], ["Se", "8f", 0.1824, 0.0988, 0.7319], ["O", "8f", 0.0301, 0.4042, 0.141], ["O", "8f", 0.0651, 0.2082, 0.9855], ["O", "8f", 0.0965, 0.0885, 0.6389], ["O", "8f", 0.1324, 0.3083, 0.7855], ["O", "8f", 0.13, 0.0977, 0.296], ["O", "8f", 0.1787, 0.4545, 0.5243]], "relaxed_in": "PBEsol", "starting_structure": "a measured one from the Crystallography Open Database", "before_relaxation": {"space_group": "C2/c", "cell": {"a": 12.141, "b": 6.731, "c": 14.552, "beta": 90.17}, "sites": [["Na", "8f", 0.1274, 0.1345, 0.463], ["Zn", "4e", 0, 0.2201, 0.25], ["Zn", "8f", 0.005, 0.3173, 0.8678], ["Se", "8f", 0.1392, 0.3296, 0.0681], ["Se", "8f", 0.1821, 0.1061, 0.7315], ["O", "8f", 0.0286, 0.393, 0.1397], ["O", "8f", 0.0703, 0.2133, 0.9828], ["O", "8f", 0.1, 0.0855, 0.6373], ["O", "8f", 0.1248, 0.3113, 0.7776], ["O", "8f", 0.1312, 0.0825, 0.2971], ["O", "8f", 0.1694, 0.4487, 0.5275]]}}, "measured": ["Measured at 293 K: a = 12.141 Å, b = 6.731 Å, c = 14.552 Å and β = 90.17° (Lü et al., Journal of Solid State Chemistry, 2016; COD 1560651). The relaxed volume is 0.8% larger. In the measured cell, the relaxed fractional coordinates put every atom within 0.15 Å of its measured place."], "notes_on_the_results": {"notes": ["Relaxed Na₂Zn₃(SeO₃)₄: space group C2/c, 42 atoms in the primitive cell, 14.28 Å³ per atom, 4.15 g/cm³", "Neighbours: Na has 7 O (6 at 2.37 to 2.62 and 1 at 3.03 Å) [1 more O at 3.46 Å]. Zn1 and Zn2 have 4 O at 1.94 to 2.00 Å [ZnO₄, with angles of 91 to 125°]. Se1 and Se2 have 3 O at 1.67 to 1.79 Å [SeO₃ trigonal pyramid]. O1 has 1 Se at 1.79 Å, 2 Zn at 1.97 and 2.00 Å and 1 Na at 3.03 Å. O2 has 1 Se at 1.72 Å, 1 Zn at 1.97 Å (Se–O–Zn 130°) and 2 Na at 2.44 and 2.51 Å. O3 and O5 have 1 Se at 1.73 to 1.74 Å, 1 Zn at 1.95 to 1.97 Å (Se–O–Zn 115 to 118°) and 1 Na at 2.48 to 2.62 Å. O4 has 1 Se at 1.71 Å and 1 Zn at 1.94 Å (Se–O–Zn 125°). O6 has 1 Se at 1.67 Å and 2 Na at 2.37 and 2.47 Å. The shortest Na–Zn distance is 3.20 Å, Zn–Zn 3.49 Å and Na–Na 3.54 Å.", "Formation energy: −1.241 eV per atom, from bcc Na (space group Im-3m), hcp Zn (space group P6_3/mmc), trigonal Se (space group P3_121) and O₂ molecules.", "Magnetism: no moments survive from a start with parallel spins.", "Band gap (PBEsol): 3.61 eV, indirect, from the zone-boundary point k = (1, 0, 0) to a point near k = (0, 0.2, 0). The least direct gap is 3.67 eV, at a point near k = (0.87, 0, −0.33). Here k is in the reciprocal axes of the conventional cell."]}, "run_times": {"this_calculation": ["The learned potential PET-MAD, first guess at the structure, which DFT may not use (42 atoms): 13 s on 4 vCPUs (Intel Xeon).", "VASP, PBEsol single point, 2 runs (42 atoms): 82 s (9 k-points, spin-polarised, light settings) and 3.5 min (30 k-points) on 32 vCPUs.", "The learned potential PET-OMat, finite-difference Hessian to precondition DFT's relaxation (42 atoms): 19 s on 4 vCPUs (AMD EPYC).", "VASP, PBEsol relaxation (42 atoms, 9 k-points, 6 steps): 4.0 min on 32 vCPUs (Intel Xeon).", "VASP, PBEsol single point with band energies (42 atoms, 16 k-points, bands at 137 k-points): 24 min on 32 vCPUs (AMD EPYC).", "Together these used 17 vCPU-hours."]}}